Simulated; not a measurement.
{"material": "amorphous Ge₂₂Se₇₈", "nominal_atomic_percent": {"Ge": 22.0, "Se": 78.0}, "how_its_cells_were_made": "A learned potential (a NEP) cooled 6 melts of about 100 atoms (starting temperature 1200 K) at 0.7 K/ps, under 0.3 GPa, and another, PET-MAD, annealed them. VASP, in r²SCAN+rVV10 without spin, then relaxed each glass's atoms and volume at 0 K. The melts were cooled under a load, which was chosen to bring six trial glasses near their measured densities. So fast a quench leaves more disorder than a real glass has, and the composition may really crystallise or unmix.", "cell": "Number 5 of 5. One cell's values scatter about the glass's.", "atoms_in_the_cell": {"Ge": 22, "Se": 78}, "structure": {"method": "A learned potential's quench, last relaxed in r²SCAN+rVV10 by our DFT code.", "cubic_cell_side_angstrom": 14.523, "positions_angstrom": {"Ge": [[5.47, 12.77, 8.5], [11.43, 13.61, 0.94], [11.83, 7.4, 12.81], [5.17, 4.47, 8.99], [1.91, 6.87, 3.58], [9.18, 9.28, 11.83], [8.89, 12.45, 3.69], [13.94, 1.61, 1.3], [8.75, 8.65, 6.23], [14.39, 0.78, 7.62], [10.98, 2.53, 14.05], [3.22, 6.4, 11.34], [12.22, 10.13, 5.93], [12.29, 10.97, 12.9], [14.12, 7.83, 6.38], [6.31, 10.36, 10.19], [3.5, 0.42, 12.55], [3.83, 4.46, 5.51], [5.91, 13.86, 4.88], [3.33, 7.38, 0.23], [0.31, 3.72, 4.24], [3.23, 1.03, 8.98]], "Se": [[3.18, 8.41, 12.62], [4.14, 11.25, 9.79], [0.35, 12.4, 5.46], [1.29, 11.56, 12.38], [9.97, 14.33, 2.69], [1.2, 2.07, 2.84], [6.92, 14.17, 13.66], [9.85, 10.32, 3.14], [0.05, 7.1, 9.68], [1.81, 10.94, 0.05], [2.53, 13.21, 2.85], [1.96, 8.51, 1.85], [13.81, 12.77, 12.5], [12.82, 5.56, 13.96], [12.56, 8.18, 4.62], [7.31, 3.43, 8.57], [7.82, 0.46, 5.68], [3.95, 5.64, 3.46], [8.23, 8.84, 3.92], [8.55, 2.14, 11.74], [11.9, 2.79, 1.72], [6.39, 8.27, 9.02], [7.15, 4.4, 3.21], [2.89, 5.05, 0.03], [5.07, 13.12, 12.6], [6.09, 0.46, 1.12], [5.05, 2.58, 0.4], [9.6, 6.53, 6.93], [6.69, 6.09, 14.51], [1.98, 0.22, 14.37], [11.01, 11.34, 0.37], [1.65, 3.92, 6.19], [5.49, 7.83, 1.1], [3.07, 3.37, 9.34], [4.82, 2.41, 12.63], [8.68, 4.08, 10.31], [2.13, 0.3, 7.01], [13.77, 5.95, 7.82], [10.71, 10.95, 11.1], [6.54, 9.19, 6.86], [6.57, 12.4, 3.11], [9.19, 7.6, 10.12], [10.89, 0.22, 13.43], [13.59, 8.98, 13.06], [5.46, 2.74, 5.45], [2.02, 0.04, 10.73], [13.75, 9.74, 7.71], [10.13, 10.39, 7.05], [3.57, 12.24, 1.0], [12.06, 14.43, 10.19], [8.68, 3.21, 13.81], [7.63, 12.07, 9.22], [14.03, 2.62, 9.1], [1.92, 11.29, 4.17], [1.86, 8.06, 5.63], [12.37, 3.76, 12.51], [9.09, 3.73, 4.33], [11.76, 2.01, 9.24], [12.71, 12.05, 4.6], [8.96, 12.9, 6.04], [13.03, 0.93, 5.65], [9.85, 8.19, 13.82], [0.33, 1.85, 13.63], [13.64, 13.81, 1.73], [8.34, 5.69, 1.53], [5.52, 0.53, 9.02], [6.96, 9.89, 12.42], [13.44, 13.32, 8.59], [14.42, 5.73, 3.08], [11.45, 6.93, 10.51], [5.49, 5.71, 11.01], [10.29, 5.69, 4.84], [4.44, 1.05, 4.07], [12.76, 3.22, 5.31], [1.75, 4.95, 12.5], [4.76, 12.33, 6.3], [4.94, 5.89, 7.05], [2.4, 6.99, 9.21]]}}, "density": {"method": "The volume that VASP's r²SCAN+rVV10 gave after the learned potential's quench.", "known_error": "It was about 4% under the measured density in 32 chalcogenide glasses and films.", "g_per_cm3": 4.21}, "thermal_conductivity": {"method": "Calculated by the harmonic theory of Allen and Feldman, in r²SCAN+rVV10 without spin, by our plane-wave PAW DFT code. That relaxed the cell's atoms again at its volume, to 0.003 eV/Å, and found its force constants by perturbation theory, at 300 eV and Γ. They were interpolated to 4×4×4 wavevectors, with the long-ranged forces of the Born charges. A mode's diffusivity sums its couplings to the others by the heat flux, and we gave that sum's delta function a Gaussian's standard deviation of 0.38 meV, which is four spacings of the lower half of the modes. The modes have Bose–Einstein statistics, and the structure is frozen at every temperature. Anharmonicity, the long free paths of sound waves, any electrons' heat and a film's interfaces are left out.", "known_error": "It usually reads low, and it failed its check on changes. For about 35 chalcogenide glasses and films at room temperature, it gave a median of about 0.75 of the measured value, and 0.6 to 1.15 for eight in ten. Most bulk selenides read about 0.7, as did Ge₂Sb₂Te₅, the best-measured film, while one laboratory's films and two Te-rich glasses mostly read high. It followed the changes among bulk Ge–Ga–Se glasses, but among like tellurides it did worse than assuming none. Other temperatures are unchecked, and many such glasses soften or crystallise below 600 K.", "at_300_k_w_per_m_k": 0.148, "along_x_y_and_z_at_300_k_w_per_m_k": [0.137, 0.155, 0.153], "by_temperature_w_per_m_k": {"100 K": 0.132, "150 K": 0.141, "200 K": 0.145, "250 K": 0.147, "300 K": 0.148, "400 K": 0.15, "500 K": 0.15, "600 K": 0.151}}, "dielectric_response": {"method": "Perturbation theory in r²SCAN+rVV10 by our DFT code, on one shifted k-point, with the ions' part from the harmonic modes at Γ. One soft mode can dominate that part in a cell.", "known_error": "These weren't checked against measurements, and defect levels in a quenched cell's gap can inflate them. In 99 chalcogenide cells the electronic constant was a median 6% above that of a method in VASP, and the static one 9%.", "electronic_dielectric_constant": 6.47, "static_dielectric_constant": 8.45, "mean_born_charges_e": {"Ge": 2.43, "Se": -0.69}}, "notes_on_the_results": {"remarks": ["One melt gave no relaxation. The relaxation stalled."]}, "run_times": ["r²SCAN+rVV10 relaxation, perturbation theory with a field and Allen–Feldman sums in our DFT code (100 atoms): 1,286 s on 16 vCPUs (AMD EPYC)."]}